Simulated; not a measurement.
{"formula": "VS", "space_group": "Cmcm", "property": "magnetocrystalline anisotropy and orbital moments", "method": {"name": "r²SCAN with spin–orbit coupling, in the projected form, by second variation, without the spins' canting", "program": "dft", "known_error": "On insulators with first-row d³ or high-spin d⁵ ions in our tests, it missed the measured anisotropy by up to 0.35 meV per magnetic atom. On eight of those in the DFT code, second variation missed by up to 0.13 meV, which was half of that crystal's measured value, and gave the wrong sign for one with a tiny anisotropy. r²SCAN has no unique form for spins that can tilt. On 60 random magnets with small cells, in the DFT code but with older PAW data and coarser k-meshes, the spin–orbit part in its multicollinear form, which we trust less, differed from the projected form's by a median of 21%, and had the other sign for 6."}, "notes": ["These values belong to the calculated collinear order, which may well not be the real one, and another order would have others.", "The anisotropy is for 0 K, and includes the dipolar energy. We haven't tested the orbital moments against measurements.", "The remaining notes are on the crystal's structure and ground state.", "The crystal's structure is within 0.1 Å of space group P6_3/mmc.", "r²SCAN can choose the wrong magnetic order, or give one to a crystal that really has none."], "caution": "Some of these results are doubtful; see the notes after them.", "structure": {"cell": {"a": 3.483, "b": 6.154, "c": 5.848}, "sites": [["V", "4a", 0, 0, 0], ["S", "4c", 0, 0.3296, 0.25]], "relaxed_in": "r²SCAN", "starting_structure": "a measured one from the Crystallography Open Database"}, "values": {"anisotropy_constant_MJ_per_m3": 0.028, "anisotropy_energy_meV_per_magnetic_atom": 0.0055, "easy_axis": "b", "hard_axis": "c", "direction_is_clear_of_the_known_error": false, "orbital_moments_μB": {"spins along b": {"V": -0.019}, "spins along a": {"V": -0.019}}}, "ground_state": {"method": "r²SCAN", "program": "dft", "energy_above_hull_meV_per_atom": 0, "magnetic_order": "antiferromagnetic"}, "notes_on_the_results": {"notes": ["In the calculated order, spins are opposed in all of the V–V pairs at 2.92 Å and in all at 3.48 Å. The real crystal's pattern can be another.", "Spin–orbit coupling is added to the collinear state by second variation. In r²SCAN the spin moments within atomic spheres are V ±2.22 μB. Without spin–orbit coupling, and on a rough k-mesh, the gap is about 1.2 eV.", "The easiest direction comes out as b. Spins along a cost 0.0055 meV per magnetic atom more, and along c, the hardest, 0.0396. The barrier between the first two is K = 0.0283 MJ/m³, to within about 0.0006 from the k-points and their smearing. K is less than semilocal functionals usually miss by in an insulator, so which direction is easier isn't settled.", "In meV per magnetic atom, the energy along a less that along b is made of −0.0037 from spin–orbit coupling in second variation and +0.0093 from the dipolar fields between the atoms (without a sample's shape). Half the change in each element's spin–orbit energy is V −0.0041, S +0.0002. That splits what two elements cause together equally between them, and would add up to the first part if second order were exact.", "Orbital moments are means over a site's atoms, projected on orthogonalised (Löwdin) atomic orbitals, in second variation, and positive where parallel to the atom's spin.", "The dipolar part is summed over the spin density of the run without spin–orbit coupling. It leaves out each atom's field on itself, taking an atom to be all the points that lie nearest to it. With touching spheres as the atoms, it would be +0.0087 meV per magnetic atom, in place of +0.0093.", "In its projected form, r²SCAN sees the spin density only along the direction that is being tested, so a tilt of the spins away from that direction has no exchange field. Symmetry lets the spins cant when they lie along some of these directions. The projected form leaves out the energy of that canting, which can exceed the whole anisotropy, and reverse its sign. Second variation in the multicollinear form, which includes canting but can also give an ion a false anisotropy, above all one of spin ½, would make the whole energy along a less that along b +0.0084 meV per magnetic atom, in place of +0.0055.", "The finest k-mesh has 432 points, with a smearing of 0.05 eV. The directions are compared by their free energies at that smearing. The PAW data and the cutoff, of 429 eV, are the defaults of the DFT code.", "The remaining notes are on the crystal's structure and ground state.", "Its volume ends 11% larger than in the measured structure from which it began, which is beyond the usual error.", "The crystal's relaxation began in space group Pnma with 8 atoms in the primitive cell, and ended within 0.03 Å of the higher symmetry of space group Cmcm.", "In its magnetic order, a distortion shifts atoms by up to 0.09 Å, which is averaged out in the structure that is given.", "Without a U, the gap in r²SCAN of a compound with moments on an open d shell can be several times too narrow."]}, "run_times": {"this_property": ["r²SCAN single point (16 atoms, 54 k-points, spin-polarised): 14 s on 4 vCPUs (Intel Xeon).", "NumPy and SciPy, dipolar sum over the spin density: 7 s on 4 vCPUs (Intel Xeon).", "r²SCAN single point with force-theorem magnetic anisotropy, continued from the converged state, 2 runs (16 atoms, 54 k-points, 432-point k-mesh for the non-self-consistent bands, spin-polarised): 2.2 to 3.1 min each on 4 vCPUs (Intel Xeon).", "Together these used 23 vCPU-minutes."]}}